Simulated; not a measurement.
{"formula": "BaYBO4", "space_group": "P2_1/m", "property": "effective masses", "method": {"name": "r²SCAN without spin–orbit coupling or phonons, as the bare bands' conductivity masses, averaged over each edge's carriers at 300 K", "program": "The DFT code and BoltzTraP2 26.3.1", "known_error": "In our tests against HSE06 with spin–orbit coupling, r²SCAN's mean masses were 8% off for the electrons of 12 semiconductors and 13% off for the holes of nine, which were mostly too light."}, "notes": ["A carrier's mass is the harmonic mean over directions.", "The distance to the next band is the least at one k-point, among the states within 0.1 eV of the edge.", "Coordinates of k are in the reciprocal axes of the conventional cell.", "The remaining notes are on the crystal's structure and ground state.", "The gap in r²SCAN is typically 20 to 30% too narrow, by our tests."], "values": {"electron_mass_mₑ": 1.1, "electron_masses_by_direction_mₑ": {"at 6° from c": 0.84, "along b": 0.85, "at 6° from the normal to the bc plane": 3.9}, "electron_density_of_states_mass_mₑ": 2.0, "effective_density_of_conduction_states_at_300_K_per_cm3": 7e+19, "conduction_bottom_at": "near k = (0.35, 0, −0.03)", "distance_to_the_next_conduction_band_eV": 0.16, "hole_mass_mₑ": 2.6, "hole_masses_by_direction_mₑ": {"along b": 1.0, "at 11° from a": 7.7, "at 11° from the normal to the ab plane": 19}, "hole_density_of_states_mass_mₑ": 6.1, "effective_density_of_valence_states_at_300_K_per_cm3": 3.8e+20, "valence_top_at": "near k = (0.19, 0, −0.48)", "distance_to_the_next_valence_band_eV": 0.13}, "structure": {"cell": {"a": 4.941, "b": 5.362, "c": 7.283, "beta": 111.33}, "sites": [["Ba", "2e", 0.1776, 0.25, 0.4135], ["Y", "2e", 0.2852, 0.25, 0.9679], ["B", "2e", 0.6924, 0.25, 0.8119], ["O", "2e", 0.8685, 0.25, 0.0298], ["O", "2e", 0.8755, 0.25, 0.692], ["O", "4f", 0.4983, 0.5246, 0.2242]], "relaxed_in": "r²SCAN", "starting_structure": "a calculated one from the Alexandria database"}, "ground_state": {"method": "r²SCAN", "program": "dft", "energy_above_hull_meV_per_atom": 66, "magnetic_order": "none"}, "run_times": {"this_property": ["r²SCAN single point with band energies, 5 runs (14 atoms, 60 k-points): from 8 s (bands at 84 k-points) to 15 s (bands at 320 k-points) on 16 vCPUs (AMD EPYC), summing to 59 s.", "r²SCAN single point with band energies (14 atoms, 60 k-points, bands at 2 k-points): 9 s on 4 vCPUs (AMD EPYC).", "BoltzTraP2, band interpolation and Boltzmann transport (14 atoms, 6 bands, 601 irreducible k-points): 7 s on 4 vCPUs (AMD EPYC).", "Together these used 17 vCPU-minutes."]}}